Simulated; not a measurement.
{"material": "amorphous In₉₅Zr₅ oxide", "family": "amorphous oxide semiconductors", "design": {"base": "In", "second": "Zr", "second_percent": 5, "third": null, "third_percent": 0, "fourth": null, "fourth_percent": 0}, "nominal_atomic_percent": {"In": 37.62, "O": 60.4, "Zr": 1.98}, "method": "One cell of this glass, which learned potentials quenched from the melt and DFT then relaxed. One cell's values scatter about the glass's. Springs kept the hot anions from pairing. So fast a quench leaves more disorder than a real glass has, and the composition may really crystallise or unmix. VASP then calculated the cells in r²SCAN+rVV10 at one k-point, without spin. A cell counts as relaxed if no force is over 0.15 eV/Å. A learned potential proposes how the ions follow a strain or a field, and directions in which it slides are pinned. That can leave one cell's modulus a fifth too high. The moduli are Voigt's averages, an upper bound. Neighbours are counted within 1.32 times the cation's usual distance to its three nearest anions, and their means are over the cations. The mean bond length averages each kind of bond's median. The formation energy is from the elements' crystals and molecules, whose runs had their own cutoff and k-meshes, with no correction. The electrons' responses are plain r²SCAN's. The spectrum is of independent electrons on a finer mesh, with the empty bands raised by HSE06's shift. Tauc's line is fitted where α is 30,000 to 200,000 per cm, and no gap is given where it ends well below the cells' lowest transitions. The index is at 633 nm, from ε∞ in a finite field, with that spectrum's dispersion.", "check_against_measurements": {"summary": "Against measurements on dense films and bulk glasses of oxides and oxynitrides, this method's mean error, and its root-mean-square error in a change, were: density 1% low and 5% (45 cases); Young's modulus 18% low and 21% (29 cases); index 1% high and 3% (34 cases); dielectric constant κ 3% low and 37% (76 cases); Tauc gap 13% low and 23% (31 cases, and 1 with no value). Over amorphous materials of all sorts, they were 1% high and 2% for 50 bond lengths, and 1% high and 13% for 53 coordination numbers. No formation energy or thermal conductivity was compared.", "properties": {"density": {"bar": "met", "least_change_taken_as_resolved": "12%"}, "Young's modulus": {"bar": "missed, with an error in a change of 21% (23% among films), against a bar of 11% and 64% for predicting no change", "least_change_taken_as_resolved": "26%"}, "refractive index": {"bar": "missed, with an error in a change of 4.1% among films, against a bar of 3.5% and 19% for predicting no change", "least_change_taken_as_resolved": "7%"}, "dielectric constant κ": {"bar": "missed, with an error in a change of 37% (45% among films), against a bar of 15% and 90% for predicting no change", "least_change_taken_as_resolved": "57%"}, "mean bond length": {"bar": "missed, with an error in a change of 2.7% among films, against a bar of 2% and 22% for predicting no change", "least_change_taken_as_resolved": "4%"}, "mean coordination number": {"bar": "missed, with an error in a change of 13% (15% among films), against a bar of 10% and 69% for predicting no change", "least_change_taken_as_resolved": "17%"}}}, "atoms_in_the_cell": {"In": 38, "O": 61, "Zr": 2}, "density_g_per_cm3": 6.761, "youngs_modulus_gpa": 102.978, "mean_coordination": 5.625, "mean_bond_length_angstrom": 2.157, "formation_energy_ev_per_atom": -1.87, "bulk_modulus_gpa": 86.157, "shear_modulus_gpa": 39.583, "failures": [], "structure_from_the_learned_potential": {"cubic_cell_side_angstrom": 11.091, "positions_angstrom": {"In": [[8.202, 5.643, 1.174], [2.823, 0.894, 7.934], [3.796, 0.5, 2.625], [0.529, 7.167, 6.208], [10.357, 5.769, 9.72], [10.821, 1.27, 8.399], [9.491, 10.951, 3.043], [2.777, 6.65, 8.853], [1.025, 0.445, 1.164], [6.069, 7.791, 6.248], [8.471, 5.217, 6.496], [2.568, 8.888, 0.146], [2.966, 7.446, 3.263], [0.546, 3.911, 6.806], [10.168, 8.675, 0.896], [5.51, 2.802, 5.528], [7.998, 8.087, 9.243], [4.703, 4.922, 0.565], [6.144, 10.543, 4.427], [10.643, 4.314, 3.74], [8.618, 7.452, 3.926], [5.178, 2.859, 8.69], [4.697, 0.407, 10.675], [2.125, 3.432, 10.232], [5.799, 5.796, 8.785], [0.161, 9.299, 8.881], [1.06, 5.769, 1.26], [7.886, 0.235, 10.956], [6.616, 2.192, 2.478], [3.024, 9.752, 5.384], [3.771, 5.522, 5.994], [2.625, 3.702, 3.188], [5.89, 5.767, 3.446], [0.672, 1.242, 4.597], [8.642, 1.944, 5.421], [5.794, 8.076, 0.812], [5.876, 10.889, 7.723], [8.279, 3.288, 9.026]], "O": [[9.772, 11.089, 5.122], [9.977, 7.592, 8.847], [6.5, 1.04, 9.428], [8.684, 9.419, 10.691], [9.884, 4.525, 8.144], [1.68, 5.602, 3.319], [5.093, 4.28, 7.059], [7.433, 0.229, 2.975], [0.691, 2.099, 10.999], [9.776, 10.451, 7.962], [1.234, 11.074, 8.849], [9.781, 8.082, 5.778], [4.581, 6.967, 4.688], [4.976, 9.699, 6.09], [1.471, 2.737, 8.272], [0.566, 10.831, 3.083], [6.351, 4.472, 1.782], [9.366, 1.739, 9.785], [4.739, 1.574, 7.086], [7.316, 0.36, 6.136], [3.909, 7.694, 10.37], [4.523, 6.933, 7.533], [10.149, 6.635, 0.579], [7.174, 9.198, 7.71], [6.486, 4.043, 9.724], [4.966, 1.655, 1.311], [6.828, 6.801, 10.528], [1.679, 7.75, 1.622], [3.982, 4.944, 9.669], [9.936, 0.465, 1.058], [4.355, 4.241, 4.299], [6.04, 10.051, 0.363], [5.043, 1.239, 4.142], [10.477, 2.132, 6.52], [1.942, 8.07, 4.994], [4.509, 6.664, 1.868], [2.979, 10.795, 0.772], [4.128, 10.552, 8.858], [10.438, 5.346, 5.643], [7.372, 8.905, 4.925], [11.052, 4.004, 1.688], [1.493, 8.039, 7.933], [3.622, 2.052, 9.761], [3.975, 9.652, 3.446], [7.934, 2.112, 0.884], [9.145, 5.592, 3.082], [2.805, 4.244, 1.08], [2.154, 1.743, 2.777], [7.138, 7.198, 2.254], [7.734, 3.269, 6.965], [0.612, 9.558, 10.947], [7.176, 3.067, 4.309], [7.19, 6.179, 5.097], [9.114, 4.339, 10.814], [1.237, 3.325, 4.831], [1.294, 5.481, 10.142], [7.43, 6.545, 7.752], [1.933, 5.562, 6.966], [9.935, 2.264, 3.634], [2.096, 0.383, 5.949], [9.554, 8.879, 2.777]], "Zr": [[9.922, 2.594, 0.717], [8.822, 9.819, 6.333]]}}, "structure_relaxed_by_dft": {"cubic_cell_side_angstrom": 11.069, "positions_angstrom": {"In": [[8.19, 5.642, 1.165], [2.815, 0.883, 7.934], [3.785, 0.516, 2.624], [0.526, 7.152, 6.199], [10.322, 5.729, 9.697], [10.788, 1.281, 8.385], [9.462, 10.927, 3.031], [2.756, 6.614, 8.821], [1.029, 0.414, 1.154], [6.049, 7.773, 6.238], [8.431, 5.174, 6.5], [2.605, 8.886, 0.066], [2.981, 7.446, 3.233], [0.537, 3.903, 6.791], [10.176, 8.661, 0.898], [5.505, 2.799, 5.535], [8.006, 8.061, 9.209], [4.715, 4.878, 0.558], [6.102, 10.515, 4.42], [10.646, 4.329, 3.728], [8.598, 7.427, 3.929], [5.123, 2.898, 8.669], [4.716, 0.442, 10.675], [2.109, 3.418, 10.225], [5.768, 5.825, 8.8], [0.153, 9.277, 8.853], [1.086, 5.772, 1.237], [7.904, 0.228, 10.911], [6.607, 2.211, 2.479], [3.011, 9.72, 5.39], [3.749, 5.523, 5.96], [2.624, 3.696, 3.172], [5.885, 5.739, 3.445], [0.673, 1.241, 4.576], [8.611, 1.936, 5.396], [5.797, 8.066, 0.828], [5.856, 10.873, 7.725], [8.209, 3.241, 9.048]], "O": [[9.739, 0.016, 5.107], [9.98, 7.548, 8.79], [6.501, 1.078, 9.406], [8.701, 9.388, 10.642], [9.834, 4.478, 8.132], [1.687, 5.607, 3.314], [5.066, 4.288, 7.034], [7.414, 0.266, 3.016], [0.676, 2.084, 10.984], [9.745, 10.44, 7.95], [1.22, 11.049, 8.827], [9.765, 8.074, 5.762], [4.581, 6.965, 4.669], [4.952, 9.684, 6.104], [1.463, 2.735, 8.256], [0.566, 10.785, 3.084], [6.356, 4.445, 1.786], [9.34, 1.714, 9.786], [4.705, 1.574, 7.083], [7.28, 0.362, 6.125], [3.942, 7.645, 10.319], [4.499, 6.922, 7.511], [10.14, 6.626, 0.564], [7.155, 9.182, 7.697], [6.439, 4.058, 9.745], [4.945, 1.699, 1.317], [6.837, 6.791, 10.526], [1.728, 7.746, 1.571], [3.956, 4.911, 9.637], [9.917, 0.436, 1.045], [4.352, 4.231, 4.281], [6.053, 10.047, 0.386], [5.027, 1.26, 4.138], [10.448, 2.133, 6.487], [1.945, 8.034, 4.976], [4.511, 6.634, 1.847], [3.001, 10.768, 0.778], [4.124, 10.518, 8.887], [10.401, 5.338, 5.64], [7.349, 8.886, 4.914], [11.055, 4.019, 1.678], [1.513, 8.042, 7.907], [3.602, 2.043, 9.756], [3.995, 9.641, 3.449], [7.918, 2.092, 0.884], [9.13, 5.577, 3.067], [2.812, 4.233, 1.076], [2.134, 1.742, 2.759], [7.124, 7.183, 2.264], [7.674, 3.229, 6.972], [0.635, 9.537, 10.91], [7.172, 3.094, 4.313], [7.176, 6.153, 5.101], [9.091, 4.308, 10.807], [1.243, 3.321, 4.823], [1.288, 5.472, 10.101], [7.411, 6.521, 7.753], [1.92, 5.551, 6.955], [9.912, 2.271, 3.564], [2.079, 0.375, 5.946], [9.498, 8.86, 2.757]], "Zr": [[9.905, 2.587, 0.759], [8.793, 9.807, 6.317]]}}, "run_times": ["melt and quench on the learned potential PET-MAD-S 1.6 (with VASP's single points, to correct its pressure), 6 runs (101 atoms): 3,527 to 7,178 s each on 16 vCPUs (AMD EPYC).", "r²SCAN+rVV10 relaxation in VASP, 5 runs (101 atoms): 520 to 3,182 s each on 16 vCPUs (AMD EPYC, Intel Xeon).", "r²SCAN response to a field in VASP, 3 runs (101 atoms): 2,522 to 2,915 s each on 16 vCPUs (AMD EPYC).", "r²SCAN+rVV10 force constants in VASP, 3 runs (101 atoms): 756 to 1,327 s each on 16 vCPUs (AMD EPYC, Intel Xeon).", "r²SCAN+rVV10 elastic constants in VASP, 5 runs (101 atoms): 1,521 to 3,841 s each on 16 vCPUs (AMD EPYC, Intel Xeon).", "HSE06 levels in VASP, 3 runs (101 atoms): 349 to 399 s each on 16 vCPUs (AMD EPYC, Intel Xeon).", "r²SCAN optical spectrum in VASP, 3 runs (101 atoms): 1,008 to 2,140 s each on 16 vCPUs (AMD EPYC, Intel Xeon)."]}